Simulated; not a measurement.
{"formula": "BaCu2SnSe4", "space_group": "I222", "property": "band gap under pressure", "method": {"name": "r²SCAN+rVV10, from cells of slightly less and more volume with the shape and atoms relaxed, at 0 K", "program": "dft", "known_error": "In our tests of r²SCAN on nine mostly stiff crystals without moments, the gap's dE/d ln V was on average 1.0 eV from the measured one and its dE/dP 7 meV per GPa, though a soft crystal's error per GPa can be many times that."}, "notes": ["The slopes leave out spin–orbit coupling, which can change them.", "The remaining notes are on the crystal's structure and ground state.", "r²SCAN+rVV10 puts Cu's and Ag's filled d levels too high, so such a compound's gap is typically 0.6 to 1.1 eV too narrow, and can close."], "caution": "Some of these results are doubtful; see the notes after them.", "structure": {"cell": {"a": 6.651, "b": 7.697, "c": 8.343}, "sites": [["Ba", "2a", 0, 0, 0], ["Cu", "4j", 0, 0.5, 0.1565], ["Sn", "2c", 0, 0, 0.5], ["Se", "8k", 0.2283, 0.1833, 0.3221]], "relaxed_in": "r²SCAN+rVV10", "starting_structure": "a calculated one from the Alexandria database"}, "values": {"gap_slope_with_pressure_meV_per_GPa": -87.2, "gap_slope_with_log_volume_eV": 2.7, "least_direct_gap_slope_with_log_volume_eV": 2.7, "hydrostatic_bulk_modulus_GPa": 30.9}, "ground_state": {"method": "r²SCAN+rVV10", "program": "dft", "energy_above_hull_meV_per_atom": 46, "band_gap_eV": 0.59, "band_gap_with_spin_orbit_eV": 0.59, "magnetic_order": "none"}, "notes_on_the_results": {"notes": ["With 2% less and more volume (steps of 0.02 in ln V), and the shape and atoms relaxed, the pressure changes by +0.65 and −0.59 GPa, which is a bulk modulus of 30.9 GPa. Each 1% of volume changes a by 0.11%, b by 0.47% and c by 0.42%.", "The r²SCAN+rVV10 gap changes by −55 meV when squeezed and by +53 meV when stretched, so dE/d ln V is 2.70 eV and dE/dP is −87.2 meV per GPa.", "The gap stays direct, so the least direct gap has nearly the same slope.", "Its elastic constants didn't settle whether the structure is mechanically stable, and these results are for it with its symmetry kept.", "The remaining notes are on the crystal's structure and ground state.", "Another structure of this formula, a measured one (COD 4000567) in space group Ama2, lies 42 meV per atom below the crystal."]}, "run_times": {"this_property": ["r²SCAN+rVV10 relaxation in a fixed cell, 6 runs (8 atoms, 192 k-points): from 10 s (1 step) to 18 s (5 steps) on 16 vCPUs, summing to 87 s.", "r²SCAN+rVV10 single point with band energies, 3 runs (8 atoms, 108 k-points, bands at 37 k-points): 25 to 27 s each on 4 vCPUs (Intel Xeon), summing to 78 s.", "Together these used 28 vCPU-minutes."]}}